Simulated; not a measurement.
{"formula": "Y3Au3Sb4", "space_group": "I-43d", "property": "Seebeck coefficient against doping and temperature", "of": {"carriers": "electrons"}, "method": {"name": "Boltzmann equation at a constant relaxation time, on r²SCAN's bands with spin–orbit coupling", "program": "The DFT code and BoltzTraP2 26.3.1", "known_error": "In our tests on 18 doped crystals with gaps under 1 eV in r²SCAN, it missed 76 measured coefficients by 24 μV/K in the median, and nine in ten by under 100."}, "notes": ["BoltzTraP2 interpolated the bands from 93 k-points that symmetry leaves distinct, and misses further points near the edges by about 3 meV.", "Each mass is that of one parabolic band with as many electrons and the same conductivity or Seebeck coefficient. Those are of the electrons alone, and count the undoped crystal's own among them.", "While one sign of carrier conducts, the coefficient depends on how the relaxation time changes with energy, and not on its length. The second set of values has scattering in proportion to the density of states, which in doped crystals missed measurements by more, nearly always falling short, and sometimes had the wrong sign.", "Doping only moves the Fermi level in the static crystal's bands, which is crude at 10²¹ per cm³. Phonon drag and polarons are left out, and whether the crystal can be so doped or so heated isn't calculated."], "caution": "Some of these results are doubtful; see the notes after them.", "structure": {"cell": {"a": 9.908}, "sites": [["Y", "12a", 0.375, 0, 0.25], ["Au", "12b", 0.875, 0, 0.25], ["Sb", "16c", 0.0867, 0.0867, 0.0867]], "relaxed_in": "r²SCAN", "starting_structure": "a measured one from the Crystallography Open Database"}, "values": {"net_doping_per_cm3": [1e+18, 1e+19, 1e+20, 1e+21], "seebeck_coefficient_microvolt_per_K": {"300 K": [-423, -235, -117, -30], "600 K": [-551, -367, -196, -57], "900 K": [-344, -405, -246, -82]}, "seebeck_coefficient_with_scattering_by_density_of_states_microvolt_per_K": {"300 K": [-350, -162, -27, -10], "600 K": [-450, -258, -93, -15], "900 K": [-388, -319, -149, -25]}, "conductivity_over_relaxation_time_1e18_per_ohm_m_s": {"300 K": [0.085, 0.85, 7.8, 54], "600 K": [0.078, 0.75, 7.0, 49], "900 K": [0.27, 0.7, 6.1, 43]}, "undoped_seebeck_coefficient_microvolt_per_K": {"600 K": -420, "900 K": -303}, "undoped_seebeck_coefficient_with_scattering_by_density_of_states_microvolt_per_K": {"600 K": -579, "900 K": -392}, "undoped_conductivity_over_relaxation_time_1e18_per_ohm_m_s": {"600 K": 0.014, "900 K": 0.24}, "undoped_carriers_of_each_sign_per_cm3": {"600 K": 1.5e+17, "900 K": 3e+18}, "fermi_level_above_the_conduction_band_bottom_eV": {"300 K": [-0.06, 0.01, 0.12, 0.33], "600 K": [-0.19, -0.06, 0.08, 0.31], "900 K": [-0.25, -0.17, 0.02, 0.29]}, "conductivity_mass_in_electron_masses": {"300 K": [0.33, 0.33, 0.36, 0.53], "600 K": [0.37, 0.38, 0.4, 0.57], "900 K": [0.44, 0.44, 0.46, 0.66]}, "seebeck_mass_in_electron_masses": {"300 K": [0.58, 0.6, 0.94, 1.0], "600 K": [0.85, 0.87, 1.0, 0.97], "900 K": [0.97, 0.98, 1.0, 0.95]}, "highest_power_factor_over_relaxation_time_1e10_W_per_m_K2_s": {"300 K": 12, "600 K": 32, "900 K": 45}, "doping_at_that_power_factor_per_cm3": {"300 K": 2e+20, "600 K": 3e+20, "900 K": 3e+20}, "seebeck_coefficient_at_that_power_factor_microvolt_per_K": {"300 K": -88, "600 K": -136, "900 K": -164}, "with_a_coefficient_of_at_least_100_microvolt_per_K": {"highest_power_factor_over_relaxation_time_1e10_W_per_m_K2_s": {"300 K": 12}, "doping_at_that_power_factor_per_cm3": {"300 K": 2e+20}, "seebeck_coefficient_at_that_power_factor_microvolt_per_K": {"300 K": -100}}, "gap_of_these_bands_eV": 0.69}, "ground_state": {"method": "r²SCAN", "program": "dft", "energy_above_hull_meV_per_atom": 0, "magnetic_order": "none"}, "notes_on_the_results": {"notes": ["The undoped crystal's own electrons and holes change the coefficient by 10 μV/K or more up to 10¹⁸ per cm³ at 600 K and up to 10¹⁹ at 900 K, and the second set's often at heavier doping and lower temperature too. Those values hang on the gap, and on giving electrons and holes the same relaxation time. r²SCAN usually makes a gap too narrow. HSE06 gives these bands a gap of 0.86 eV.", "The bands have a gap of 0.69 eV, against a gap of 0.79 eV without spin–orbit coupling.", "Within 0.3 eV of their bottom, the conduction bands have minima at Γ (one valley, shared by 2 bands) and at a point near k = (0.57, 0, 0) (6 valleys, 0.11 eV higher). Here k is in the reciprocal axes of the conventional cell. Valleys with a barrier of under 15 meV between them count as one.", "The undoped values hang on the gap, and the coefficient above all on the assumption that electrons and holes have the same relaxation time. At 300 K the gap is too wide for the sums to give them.", "The highest power factor is sought among the dopings of 10¹⁷ to 10²¹ per cm³ that give the coefficient the carriers' own sign, and leave the Fermi level within 0.5 eV of the gap. At 300 K its coefficient is under 100 μV/K in size, so the carriers' own conduction of heat would leave a poor thermoelectric.", "The remaining notes are on the crystal's structure and ground state.", "Without spin–orbit coupling, a narrow gap in r²SCAN of a compound of Sb, Te, Hg or Tl can be too wide as well as too narrow."]}, "run_times": {"this_property": ["r²SCAN+SOC single point with band energies, 3 runs (20 atoms, 32 k-points): from 40 s (bands at 10 k-points) to 1.7 min (bands at 49 k-points) on 16 vCPUs (AMD EPYC), summing to 3.9 min.", "BoltzTraP2, band interpolation and Boltzmann transport (20 atoms, 32 bands, 93 irreducible k-points): 5 s on 4 vCPUs (AMD EPYC).", "BoltzTraP2, band interpolation and search for valleys (20 atoms, 32 bands, 93 irreducible k-points): 3 s on 4 vCPUs (AMD EPYC).", "Together these used 63 vCPU-minutes."]}}